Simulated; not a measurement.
{"formula": "LaInS3", "space_group": "P2_1/m", "property": "effective masses", "method": {"name": "r²SCAN without spin–orbit coupling or phonons, as the bare bands' conductivity masses, averaged over each edge's carriers at 300 K", "program": "The DFT code and BoltzTraP2 26.3.1", "known_error": "In our tests against HSE06 with spin–orbit coupling, r²SCAN's mean masses were 8% off for the electrons of 12 semiconductors and 13% off for the holes of nine, which were mostly too light."}, "notes": ["A carrier's mass is the harmonic mean over directions.", "The distance to the next band is the least at one k-point, among the states within 0.1 eV of the edge.", "Coordinates of k are in the reciprocal axes of the conventional cell.", "The remaining notes are on the crystal's structure and ground state.", "The gap in r²SCAN is typically 20 to 30% too narrow, by our tests."], "structure": {"cell": {"a": 7.648, "b": 4.003, "c": 7.898, "beta": 97.38}, "sites": [["La", "2e", 0.1285, 0.25, 0.2785], ["In", "2e", 0.6527, 0.25, 0.1601], ["S", "2e", 0.1227, 0.25, 0.8929], ["S", "2e", 0.5843, 0.25, 0.8311], ["S", "2e", 0.7988, 0.25, 0.4629]], "relaxed_in": "r²SCAN", "starting_structure": "a calculated one from the Alexandria database"}, "values": {"electron_mass_mₑ": 0.66, "electron_masses_by_direction_mₑ": {"along b": 0.45, "at 3° from c": 0.7, "at 3° from the normal to the bc plane": 1.1}, "electron_density_of_states_mass_mₑ": 0.69, "effective_density_of_conduction_states_at_300_K_per_cm3": 1.4e+19, "conduction_bottom_at": "zone-boundary point k = (0.5, 0, −0.5)", "distance_to_the_next_conduction_band_eV": 0.77, "hole_mass_mₑ": 0.98, "hole_masses_by_direction_mₑ": {"along [10−1]": 0.41, "along b": 2.5, "at 3° from [101]": 4.3}, "hole_density_of_states_mass_mₑ": 1.7, "effective_density_of_valence_states_at_300_K_per_cm3": 5.5e+19, "valence_top_at": "Γ", "distance_to_the_next_valence_band_eV": 0.27}, "ground_state": {"method": "r²SCAN", "program": "dft", "energy_above_hull_meV_per_atom": 45, "magnetic_order": "none"}, "notes_on_the_results": {"notes": ["The remaining notes are on the crystal's structure and ground state.", "Another structure of this formula, one from OQMD in space group Pnma, lies 25 meV per atom below the crystal."]}, "run_times": {"this_property": ["r²SCAN single point with band energies, 2 runs (10 atoms, 40 k-points): 9 s (bands at 26 k-points) and 13 s (bands at 66 k-points) on 4 vCPUs (AMD EPYC).", "r²SCAN single point with band energies, 4 runs (10 atoms, 40 k-points): from 7 s (bands at 263 k-points) to 12 s (bands at 320 k-points) on 16 vCPUs (AMD EPYC), summing to 37 s.", "BoltzTraP2, band interpolation and Boltzmann transport (10 atoms, 4 bands, 603 irreducible k-points): 28 s on 4 vCPUs (AMD EPYC).", "Together these used 13 vCPU-minutes."]}}